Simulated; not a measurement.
{"formula": "Mn2FeZn", "space_group": "Pmm2", "property": "magnetocrystalline anisotropy and orbital moments", "method": {"name": "r²SCAN with spin–orbit coupling, in the projected form, by second variation, summed by tetrahedra", "program": "dft", "known_error": "On 20 ferromagnetic metals in our tests, given their measured structures and orders, it had the measured easy direction for 16 and the anisotropy constant within a factor of two for 10, but another order can reverse its sign. r²SCAN has no unique form for spins that can tilt. On 60 random magnets with small cells, in the DFT code but with smearing, older PAW data and coarser k-meshes, the spin–orbit part in its multicollinear form, which we trust less, differed from the projected form's by a median of 21%, and had the other sign for 6. In the projected form, second variation came within 10% of self-consistent runs for 56 of the 58 of those that had both."}, "notes": ["The anisotropy is for 0 K, and includes the dipolar energy. We haven't tested the orbital moments against measurements.", "The remaining notes are on the crystal's structure and ground state.", "r²SCAN puts the magnetic metals Cr, Fe and Co too low in energy beside many of their compounds, so one that has been made can seem unstable, most of all where that element is among its competing phases.", "r²SCAN can give a metal moments that are too large, or that the real one lacks, and can choose the wrong order.", "r²SCAN's large moments on Mn made several metals' volumes over 5% too large in our tests."], "structure": {"cell": {"a": 2.818, "b": 3.322, "c": 5.691}, "sites": [["Mn", "1a", 0, 0, 0], ["Mn", "1d", 0.5, 0.5, 0.2453], ["Fe", "1a", 0, 0, 0.4991], ["Zn", "1d", 0.5, 0.5, 0.7333]], "relaxed_in": "r²SCAN", "starting_structure": "a calculated one from the Alexandria database"}, "values": {"anisotropy_constant_MJ_per_m3": 1.23, "anisotropy_energy_meV_per_magnetic_atom": 0.14, "easy_axis": "a", "hard_axis": "c", "direction_is_clear_of_the_k_point_error": true, "orbital_moments_μB": {"spins along a": {"Mn1": 0.009, "Mn2": 0.008, "Fe": 0.05, "Zn": -0.002}, "spins along b": {"Mn1": 0.007, "Mn2": 0.007, "Fe": 0.049, "Zn": -0.002}}}, "ground_state": {"method": "r²SCAN", "program": "dft", "energy_above_hull_meV_per_atom": 69, "magnetic_order": "antiferromagnetic"}, "notes_on_the_results": {"notes": ["In the calculated order, spins are opposed in all of the Mn1–Mn2 pairs at 2.59 Å and in none of the Fe–Mn2 pairs at 2.61 Å. An element's sites are numbered as they come in the structure. The real crystal's pattern can be another.", "Spin–orbit coupling is added to the collinear state by second variation. In r²SCAN the spin moments within atomic spheres are Mn1 ±3.63, Mn2 ±3.36, Fe ±2.84, Zn ±0.07 μB. The magnetic atoms are taken to be those of Mn1, Mn2 and Fe.", "The easiest direction is a. Spins along b cost 0.137 meV per magnetic atom more, and along c, the hardest, 0.208. The barrier between the first two is K = 1.23 MJ/m³, to within about 0.02 from the k-points and how they are summed.", "In meV per magnetic atom, the energy along b less that along a is made of +0.098 from spin–orbit coupling in second variation with smearing, +0.001 from removing the smearing and +0.037 from the dipolar fields between the atoms (without a sample's shape). Half the change in each element's spin–orbit energy is Mn +0.056, Fe +0.037, Zn +0.004. That splits what two elements cause together equally between them, and would add up to the first part if second order were exact.", "Orbital moments are means over a site's atoms, projected on orthogonalised (Löwdin) atomic orbitals, in second variation, and positive where parallel to the atom's spin.", "The dipolar part is summed over the spin density of the run without spin–orbit coupling. It leaves out each atom's field on itself, taking an atom to be all the points that lie nearest to it.", "In its projected form, r²SCAN sees the spin density only along the direction that is being tested, so a tilt of the spins away from that direction has no exchange field.", "The finest k-mesh has 2,880 points. The directions' energies are summed on it by tetrahedra, which have no smearing but converge more slowly with the k-mesh. The density, the spin and orbital moments and the elements' shares have a Gaussian smearing of 0.1 eV. The PAW data and the cutoff, of 561 eV, are the defaults of the DFT code."]}, "run_times": {"this_property": ["r²SCAN single point (8 atoms, 360 k-points, spin-polarised): 31 s on 4 vCPUs (Intel Xeon).", "NumPy and SciPy, dipolar sum over the spin density: 3 s on 4 vCPUs (Intel Xeon).", "r²SCAN single point with force-theorem magnetic anisotropy, continued from the converged state (8 atoms, 360 k-points, 2,880-point k-mesh for the non-self-consistent bands, spin-polarised): 6.4 min on 4 vCPUs (Intel Xeon).", "Together these used 28 vCPU-minutes."]}}